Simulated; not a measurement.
{"formula": "Mg2Mo3O8", "space_group": "P6_3mc", "property": "point defect", "of": {"defect": "interstitial Mg"}, "method": {"name": "r²SCAN supercell at one k-point, searched from several starting structures in PBEsol, corrected for its size, and set against HSE06's band edges", "program": "VASP 6.6.1, with our DFT code for the band edges and the permittivity, and pydefect 0.10.1 for the correction", "known_error": "This sort of defect wasn't checked systematically, but donors' levels deeper than 0.1 eV were 0.4 eV from measured ones on average, and anion vacancies' 0.6 eV; formation energies were 0.5 eV off for Schottky and Frenkel pairs, nearly all in halides, and a like calculation of neutral oxygen vacancies was 0.8 eV off."}, "notes": ["Charges from +2 to 0 were calculated, in a supercell of 78 atoms whose images lie 9.9 Å apart. There, at one mean-value k-point, away from Γ, VASP relaxed nine defect structures with PBEsol, and then, with r²SCAN, the best at each charge that the defect held. A relaxation stops, often at its first step in the second functional, once it is predicted to gain under 4 meV more in the first or 8 meV in the second, and that gain is counted. One that runs out of steps may have up to 50 meV left. The size correction (after Kumagai and Oba) uses a static permittivity of 6.8 to 13.8 by axis.", "Only its likeliest places were calculated, so a lower one may have been missed. Only the nearest neighbours are listed, so longer bonds may be left out. In such a compound of Mo, HSE06's gap may be too wide as well as too narrow, and the levels' depths err with it. The edges' error also passes into the formation energies of charged states, and of those with a shallow or localised carrier.", "The remaining notes are on the crystal's structure and ground state.", "The gap in r²SCAN is typically 20 to 30% too narrow, by our tests."], "caution": "Some of these results are doubtful; see the notes after them.", "values": {"host_band_gap_eV": 2.98, "stable_charges": [2, 1, 0], "further_charges_may_be_stable": true, "transition_levels": [{"charges": "+2/+1", "above_valence_band_eV": null, "below_conduction_band_eV": null}, {"charges": "+1/0", "above_valence_band_eV": null, "below_conduction_band_eV": null}], "formation_energy_with_fermi_level_at_valence_band_top_eV": {"+2": -2.21, "+1": null, "0": null}, "formation_energy_with_fermi_level_in_mid_gap_eV": 0.78, "growth_for_these_energies": {"favours_the_defect": "most", "chemical_potentials_from_elements_at_0_K_eV": {"Mg": -2.66}, "in_equilibrium_with": ["elemental Mo", "solid MgO from the Materials Project"]}, "opposite_growth": {"chemical_potentials_from_elements_at_0_K_eV": {"Mg": -4.01}, "in_equilibrium_with": ["solid MoO₂ from the Materials Project", "solid MgMoO₄ from the Materials Project"], "adds_to_formation_energy_eV": 1.36}, "unpaired_electrons": {"+2": 0, "+1": 1}}, "structure": {"cell": {"a": 5.754, "c": 9.923}, "sites": [["Mg", "2b", "1/3", "2/3", 0], ["Mg", "2b", "1/3", "2/3", 0.4355], ["Mo", "6c", 0.1455, 0.8545, 0.6968], ["O", "2a", 0, 0, 0.0543], ["O", "2b", "1/3", "2/3", 0.8024], ["O", "6c", 0.1674, 0.8326, 0.3138], ["O", "6c", 0.4875, 0.5125, 0.5806]], "relaxed_in": "r²SCAN", "starting_structure": "a measured one from the Crystallography Open Database"}, "ground_state": {"method": "r²SCAN", "program": "our DFT code", "energy_above_hull_meV_per_atom": 0, "magnetic_order": "none"}, "notes_on_the_results": {"notes": ["Aligned by the mean electrostatic potential, HSE06's valence-band top lies 0.58 eV below r²SCAN's, and its conduction-band bottom 0.41 eV above r²SCAN's, whose gap is 1.99 eV with the supercell's settings. Unless it is said below, a deep level stays put while those edges move, so its depth changes by that edge's shift.", "The level (+1/0) isn't given: a further electron may well be held like the one before it, but this method can't show how deeply. It isn't known whether the defect can turn negative. It isn't clear whether one of its orbitals shifts with a band edge from r²SCAN to HSE06, which leaves its level (+2/+1) unsettled.", "At a charge of +2, it has 6 O at 1.98 to 2.21 Å, and one Mg atom has moved 1.6 Å away from it. At a charge of +1, with one unpaired electron and 61% of the atoms' spin on two Mo, it has 6 O at 2.00 to 2.18 Å, and one Mg atom has moved 1.6 Å away from it.", "At a charge of 0 it or the atoms near it can rearrange, but the best such structure that was found misses being stable by 0.49 eV where it comes nearest: it has 5 O at 1.85 to 2.16 Å.", "From its element at 0 K, whatever else that would form, it costs 2.66 eV less.", "At a charge of +1 the defect can capture a hole from the valence-band top, which frees 1.98 eV. Its luminescence isn't settled, since its level (+2/+1) turns on whether one of its orbitals moves with a band edge, which is in doubt, so these numbers are only for information. The atoms then move, by 0.6 amu^½ Å in mass-weighted distance, and give 0.31 eV to phonons, so the emission peaks at 1.67 eV. Of that relaxation, 0.12 eV is the correction for the cell's size, mostly for the ions' polarisation beyond it. The motion and its forces are only those within the cell. By the forces that set off that motion, the phonons' mean energy is 78 meV, and so the Huang–Rhys factor is 4.0. That makes the band 0.36 eV wide at half its height in the cold, and 0.38 eV at 300 K. The two states' parabolas cross 2.3 eV up, which is the classical barrier to capture without light. Any error in HSE06's gap passes into these energies.", "These further numbers aren't settled. By r²SCAN's own states, at +2, +1 and 0, (+1/0) lies 0.27 eV inside the conduction band.", "These numbers aren't settled, and are only for information. With the Fermi level at the valence-band top, the formation energy came out at −0.23 eV at a charge of +1 and 2.54 eV or less at 0. A bound isn't a run's energy, but that of the next charge with a weakly bound carrier added. Counted from the valence-band top, the runs put the level (+2/+1) at 1.98 eV.", "O₂ is taken as no richer than at 1000 K and 1 bar, and all else is at 0 K. With the Fermi level less than 1.10 eV above the valence-band top its energy is below zero, so it would form until it had pushed the Fermi level back."]}, "run_times": {"this_property": ["Our DFT code, r²SCAN single point (26 atoms, 48 k-points): 14 s on 4 vCPUs (Intel Xeon).", "Our DFT code, HSE06 single point with band energies (26 atoms, 48 k-points, bands at 1 k-point): 59 s on 16 vCPUs (AMD EPYC).", "Our DFT code, r²SCAN single point with band energies (26 atoms, 75 k-points, bands at 4 k-points): 21 s on 4 vCPUs (Intel Xeon).", "Our DFT code, r²SCAN DFPT Γ-point phonons, permittivity and Born charges with their ground state (26 atoms, 75 k-points, further k-points of its own for the field's response): 3.0 min on 16 vCPUs (Intel Xeon).", "pydefect, finite-size charge corrections, 10 runs: 2 to 3 s each on 4 vCPUs, summing to 28 s.", "Its runs, timed or not, include those on the perfect crystal, and any on an element, but not those behind its hull of competing phases."]}}